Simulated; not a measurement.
{"step": "cyclo[CH2CH2CH2CH2CHCH]* → cyclo[CH2CH2CH2CHCHCH]* + H*", "face": "Pt(111)", "about": "Part of a network of reactions for the thermal atomic layer deposition of Pt on itself. The slab was cut from the crystal at rev-vdW-DF2's lattice (a = 3.954 Å), and is 6.8 Å thick, with its lowest 50% of atoms held. In rev-vdW-DF2's tests of this slab with Cl, CO and an adatom, a finer k-mesh than the energies' moved an energy of adsorption by up to 0.02 eV (1.5%), a wider cell (where the site was the same) by 0.03 eV (1.7%), and more held layers by 0.04 eV (2.7%), where the percentages are of those energies' mean size.", "method": "Plane-wave PAW DFT in our DFT code. rev-vdW-DF2 made the structures and vibrations, from starts that learned potentials proposed, and r²SCAN+rVV10, optB88-vdW and RPBE are single points on those structures. optB88-vdW is close kin to rev-vdW-DF2, so their agreement shows little, and RPBE has no dispersion, so it binds large fragments too weakly. A star marks what is adsorbed. Each fragment is alone in its cell on a clean face, where a film that grows is crowded and rough. Energies are electronic, with no zero-point energy unless they say so. The slab is Pt76, with its lowest 38 atoms held, in a cell of 1.29 nm² by 25 Å, with a dipole correction. Its k-mesh is 2×2 shifted for structures and 3×3 shifted for energies, which are extrapolated from a Gaussian smearing of 0.2 eV. Each energy had a search for lower electronic states. rev-vdW-DF2's also tested for a magnet, and the other methods have spin only where it found one. Wavenumbers are with the slab held still, so by the reduced mass the stretch of a bond to one of its atoms is too low, by up to about half where that atom is much the lighter. Reactants and products are each at their lowest found, and apart, from runs that aren't among those timed here. Free molecules and solids were relaxed in rev-vdW-DF2 too, in cells and meshes of their own, and each method has one cutoff for them and the slab. Atoms count as bonded within 1.22 times the sum of their covalent radii plus 0.1 Å, and hollows of different stacking aren't told apart.", "search": "The learned potential PET-MAD began 18 scans and 40 guesses with the bonds half made, and refined the lowest, which it also tried at 24 other places. Another learned potential climbed from 32 copies of the lowest tops. DFT tried 3 of the lowest paths, and a lower one may exist. Moves between sites and conformers are taken to be faster than the step. One calculator jumped between all these structures, which is the likely cause of any warning on its trajectory's energy.", "known_errors": ["Against 15 barriers of small molecules on Ru, Rh, Ir and NiAl, derived from measurements (three are those of functionals that match molecular beams, one of them RPBE), the mean absolute error was 0.41 eV (46% of the mean size) in rev-vdW-DF2, 0.50 (55%) in r²SCAN+rVV10, 0.35 (39%) in optB88-vdW and 0.16 (18%) in RPBE. On average rev-vdW-DF2 put the 7 from the gas 0.56 eV (77%) too low, the 5 splittings on the surface 0.29 eV (31%) too low and the 3 recombinations 0.28 eV (22%) too high. In rev-vdW-DF2, 29 differences between them of over 0.2 eV (0.87 on average) were 58% off, and 86% had the right sign. So rev-vdW-DF2 missed our pass mark (0.2 eV and 25%, with differences under 50% off and 85% right in sign). RPBE met it. Trends between faces are barely tested. No measured case had a halogen, a precursor or a large ligand, or was on Mo or a silicide.", "A random 162 steps were searched again on PET-MAD alone, about three times as hard and from another seed. In rev-vdW-DF2 its top was over 0.1 eV lower (about 14% of a typical barrier) in 24, and that much higher in 11. Only 10 of the lower ones were converged saddles that lead to the products, and those were at most 0.5 eV lower.", "As a test of the program alone, VASP made r²SCAN+rVV10 single points on the same structures for 1099 steps of smaller fragments without spin. Its barriers differed from our DFT code's by a mean 0.004 eV (0.6% of their mean size), and by at most 0.03."], "outcome": "The top is a saddle that was converged on DFT's forces, with a negative curvature along its mode. DFT relaxations from its two sides gave the structures before and after it. Those could stop at 0.05 eV/Å, so either may be a shelf and no true minimum.", "top_above_the_reactants_eV": {"rev-vdW-DF2": 0.55, "r²SCAN+rVV10": 0.5, "optB88-vdW": 0.68, "RPBE": 0.92, "range": "0.42 eV, 63% of their mean size (0.18 eV without RPBE)"}, "top_above_the_free_molecule_eV": {"rev-vdW-DF2": -0.95, "r²SCAN+rVV10": -1.34, "optB88-vdW": -0.84, "RPBE": 0.68, "range": "2.02 eV, 212% of their mean size (0.50 eV without RPBE)", "signs": "differ, but only by RPBE's"}, "reaction_energy_eV": {"rev-vdW-DF2": -0.37, "r²SCAN+rVV10": -0.51, "optB88-vdW": -0.24, "RPBE": 0.07, "range": "0.58 eV, 195% of their mean size (0.27 eV without RPBE)", "signs": "differ, but only by RPBE's"}, "rates": {"about": "By transition-state theory, at kT/h over the highest in free energy of the top and the two sides, with no tunnelling, diffusion or count of equivalent paths. Where two fragments meet, a constant is per site, and is to be multiplied by both coverages. The adsorbate's atoms vibrate harmonically on a rigid slab, with imaginary modes and those under 50 cm⁻¹ raised to that, which understates the entropy of what is loosely bound.", "°C": [200, 300, 400], "forward": {"rev-vdW-DF2_zero_point_change_to_the_top_eV": -0.17, "rev-vdW-DF2_prefactor_over_the_top_at_300_°C_per_s": "1.2e+12", "log10_rate_constant_per_s": {"rev-vdW-DF2": [7.9, 8.7, 9.3], "r²SCAN+rVV10": [8.5, 9.2, 9.7], "optB88-vdW": [6.6, 7.6, 8.3], "RPBE": [4.0, 5.5, 6.5], "range": [4.5, 3.7, 3.2], "range_without_RPBE": [1.9, 1.6, 1.4]}}, "backward": {"rev-vdW-DF2_zero_point_change_to_the_top_eV": 0.03, "rev-vdW-DF2_prefactor_over_the_top_at_300_°C_per_s": "1.4e+13", "log10_rate_constant_per_s": {"rev-vdW-DF2": [2.9, 4.7, 6.0], "r²SCAN+rVV10": [2.0, 4.0, 5.4], "optB88-vdW": [3.0, 4.8, 6.1], "RPBE": [3.7, 5.4, 6.6], "range": [1.7, 1.4, 1.2], "range_without_RPBE": [1.0, 0.8, 0.7]}}, "from_the_gas": {"about": "Of an ideal gas that is trapped at every collision, and then either leaves or takes this step, on 15 sites a nm².", "collisions_per_site_and_s_at_10_Pa": [8900.0, 8100.0, 7500.0], "log10_chance_per_collision": {"rev-vdW-DF2": [0.0, 0.0, 0.0], "r²SCAN+rVV10": [0.0, 0.0, 0.0], "optB88-vdW": [0.0, 0.0, 0.0], "RPBE": [-11.4, -10.2, -9.4], "range": [11.4, 10.2, 9.4], "range_without_RPBE": [0.0, 0.0, 0.0]}}}, "in_rev-vdW-DF2": {"apart": {"cyclo[CH2CH2CH2CH2CHCH]*": "C to 1 Pt (×2)", "cyclo[CH2CH2CH2CHCHCH]*": "C to 1 Pt (×3)", "H*": "H to 3 Pt"}, "along_the_path": {"before": {"eV_against_the_top_on_the_structures_mesh": -0.51, "parting_C14–H16_Å": 1.12, "bonded": "C to 1 Pt (×2)"}, "top": {"eV_against_the_top_on_the_structures_mesh": 0.0, "parting_C14–H16_Å": 1.54, "bonded": "C to 1 Pt (×3); H to 1 Pt"}, "after": {"eV_against_the_top_on_the_structures_mesh": -0.71, "parting_C14–H16_Å": 2.55, "bonded": "C to 1 Pt (×3); H to 2 Pt"}}, "at_the_top": {"bonds_to_the_slab_Å": {"C1–Pt(s)": [2.14], "C3–Pt(s)": [2.11], "C14–Pt(s)": [2.32], "H16–Pt(s)": [1.6]}, "own_bonds_Å": {"C1–C3": 1.5, "C3–C5": 1.53, "C5–C8": 1.52, "C8–C11": 1.52, "C1–C14": 1.5, "C11–C14": 1.54}, "bader_charge_e": 0.25, "bader_charges_e": {"C1": -0.04, "C3": -0.04, "C5": 0.04, "C8": 0.04, "C11": 0.04, "C14": -0.06}, "work_function_eV": {"clean": 5.95, "with_it": 4.83}, "d_band_centre_of_the_bonded_atoms_when_clean_eV": -2.18, "largest_move_of_a_slab_atom_Å": 0.19, "wavenumbers_cm-1": "746i 79 98 153 172 239 303 345 370 439 462 532 567 673 778 825 841 856 882 932 985 1008 1028 1052 1079 1110 1128 1135 1227 1248 1274 1283 1312 1326 1348 1402 1408 1426 2109 2761 2866 2887 2891 2945 2963 2965 2977 3006", "structure_Å": "C1 0.00 0.00 2.09; H2 -0.39 -0.86 2.67; C3 -0.85 1.23 2.15; H4 -1.91 0.96 2.30; C5 -0.46 2.33 3.14; H6 -0.99 3.26 2.89; H7 -0.84 2.01 4.13; C8 1.04 2.56 3.26; H9 1.26 3.25 4.08; H10 1.43 3.05 2.33; C11 1.77 1.23 3.46; H12 1.41 0.76 4.40; H13 2.85 1.38 3.57; C14 1.46 0.22 2.34; H15 2.01 -0.72 2.48; H16 2.55 0.98 1.56; Pt(s) -0.35 -0.90 0.18; Pt(s) -0.76 1.86 0.14; Pt(s) 1.92 0.70 0.12"}}, "notes": ["No barrier was sought between the gas and its adsorbed state."], "run_times": ["a search for a fragment's poses with the learned potential PET-MAD (92 atoms): 712 s on 16 vCPUs (Intel Xeon).", "a search for a step's saddles with the learned potential PET-MAD (92 atoms): 1,129 s on 16 vCPUs (AMD EPYC).", "rev-vdW-DF2 search for a saddle and its ends in our DFT code, with the learned potential PET-MAD choosing the steps (92 atoms): 1,732 s on 16 vCPUs (Intel Xeon).", "rev-vdW-DF2 relaxation of a slab in our DFT code (76 atoms): 85 s on 16 vCPUs (Intel Xeon).", "rev-vdW-DF2 single point on a slab in our DFT code, with a search for lower electronic states, 3 runs (76 to 92 atoms): 26 to 661 s each on 16 vCPUs (AMD EPYC).", "r²SCAN+rVV10 single point on a slab in our DFT code, with a search for lower electronic states, 2 runs (76 to 92 atoms): 201 to 432 s each on 16 vCPUs (AMD EPYC, Intel Xeon).", "optB88-vdW single point on a slab in our DFT code, with a search for lower electronic states, 2 runs (76 to 92 atoms): 106 to 116 s each on 16 vCPUs (AMD EPYC, Intel Xeon).", "RPBE single point on a slab in our DFT code, with a search for lower electronic states, 2 runs (76 to 92 atoms): 84 to 88 s each on 16 vCPUs (Intel Xeon).", "searches for saddles and their ends with a learned potential, and not DFT (92 atoms): 22 s on one shared H100.", "rev-vdW-DF2 force constants of an adsorbate by finite differences in our DFT code, 3 runs (92 atoms): 1,013 to 3,067 s each on 16 vCPUs (Intel Xeon)."]}